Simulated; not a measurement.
{"formula": "Ti7In3", "space_group": "C2/m", "property": "relaxed structure and formation energy", "method": {"name": "r²SCAN", "program": "dft", "known_error": "On alloys and other crystals with few anions or none in our tests, it missed measured formation enthalpies by 0.05 eV per atom and volumes by 1.5% on average. Its competing phases and elements may have used any of our builds. Put on one zero, their energies agreed within 0.13 meV per atom in nine of ten, but about one magnetic run in fifty ended in another state."}, "notes": ["A learned potential took the relaxation's first steps, and DFT finished it. No distortion of lower symmetry was looked for, except any that an order of spins or orbitals brings, so the crystal may be unstable against one.", "The hull is built from a list of measured and predicted phases of these elements, in the same method. Most of those were relaxed by a learned potential and then loosely by DFT, which in a few left the potential's cell as it was.", "In our tests the cohesive energies of 22 transition metals missed by 0.4 eV per atom on average, and a compound carries its elements' errors in proportion.", "The states at the Fermi level are averaged over about 0.1 eV.", "A label such as Ti1 counts that element's sites, in the structure's order.", "The formation energy is relative to ω-Ti (lower in r²SCAN than its usual form) and tetragonal In.", "Our list of phases has no other structure of this formula, so none was compared.", "r²SCAN can give a metal moments that are too large, or that the real one lacks, and can choose the wrong order."], "values": {"formation_energy_eV_per_atom": -0.185, "energy_above_hull_meV_per_atom": 30, "cohesive_energy_eV_per_atom": 4.18, "band_gap_eV": 0.0, "states_at_fermi_level_per_eV_per_atom": 0.62, "unenhanced_sommerfeld_coefficient_mJ_per_K2_per_mol_of_atoms": 1.46, "density_g_per_cm3": 6.09, "volume_Å3_per_atom": 18.52, "magnetic_order": "antiferromagnetic", "kind_of_order_is_decided_in_this_method": true, "net_moment_μB_per_formula_unit": 0.0, "dimensions_of_bonding": 3, "is_polar": false, "nearest_neighbours_Å": {"Ti–Ti": 2.82, "Ti–In": 2.88}, "neighbours": {"Ti1": "8 Ti (4 at 2.87 and 4 at 2.99 Å) and 4 In (2 at 2.92 and 2 at 2.98 Å) [cuboctahedron]", "Ti2": "7 Ti (2 at 2.83, 2 at 2.95 and 3 at 3.10 Å) and 5 In at 2.88 to 3.09 Å [cuboctahedron]", "Ti3": "7 Ti at 2.82 to 2.99 Å and 5 In (2 at 2.96, 1 at 3.01 and 2 at 3.03 Å) [cuboctahedron]", "Ti4": "8 Ti at 2.82 to 3.10 Å and 4 In (2 at 2.91 and 2 at 2.94 Å) [cuboctahedron]", "In1": "12 Ti at 2.91 to 3.00 Å [cuboctahedron]", "In2": "10 Ti at 2.88 to 3.09 Å and 2 In at 3.01 Å [cuboctahedron]"}, "lowest_mixture_of_other_formulas": [{"formula": "Ti2In", "space_group": "I4/mmm", "share_of_atoms": 0.6, "formation_energy_eV_per_atom": -0.227, "structure_is_from": "OQMD"}, {"formula": "Ti3In", "space_group": "I4/mmm", "share_of_atoms": 0.4, "formation_energy_eV_per_atom": -0.197, "structure_is_from": "the Materials Project"}], "energy_above_that_mixture_meV_per_atom": 30}, "structure": {"cell": {"a": 15.032, "b": 4.185, "c": 5.966, "beta": 99.29}, "sites": [["Ti", "2a", 0, 0, 0], ["Ti", "4i", 0.2023, 0, 0.587], ["Ti", "4i", 0.3994, 0, 0.214], ["Ti", "4i", 0.4105, 0, 0.7195], ["In", "2c", 0, 0, 0.5], ["In", "4i", 0.197, 0, 0.1023]], "relaxed_in": "r²SCAN", "before_relaxation": {"source": "a calculated one from the Alexandria database", "space_group": "C2/m", "cell": {"a": 15.107, "b": 4.166, "c": 5.946, "beta": 101.25}, "sites": [["Ti", "2a", 0, 0, 0], ["Ti", "4i", 0.2014, 0, 0.5895], ["Ti", "4i", 0.3999, 0, 0.2093], ["Ti", "4i", 0.4069, 0, 0.7025], ["In", "2c", 0, 0, 0.5], ["In", "4i", 0.1964, 0, 0.1033]]}}, "run_times": {"relaxation_and_ground_state": ["The learned potential PET-MAD, first guess at the structure, which DFT may not use (10 atoms): 15 s on 4 vCPUs (Intel Xeon).", "r²SCAN single point, 20 runs (spin-polarised): from 8 s (10 atoms, 64 k-points) to 90 s (40 atoms, 48 k-points, light settings) on 16 vCPUs, summing to 9.1 min.", "r²SCAN single point, 48 runs: from 7 s (10 atoms, 200 k-points, light settings) to 5.7 min (10 atoms, 576 k-points, spin-polarised) on 4 vCPUs, summing to 66 min.", "r²SCAN single point, 2 runs (20 atoms, 96 k-points, spin-polarised, light settings): 4 s each on one H100 GPU.", "r²SCAN relaxation, 7 runs (spin-polarised): from 20 s (20 atoms, 108 k-points, 6 steps) to 59 s (20 atoms, 120 k-points, 8 steps) on 16 vCPUs (AMD EPYC), summing to 3.9 min.", "r²SCAN relaxation (20 atoms, 120 k-points, spin-polarised, 8 steps): 6 s on one H100 GPU.", "r²SCAN single point with band energies (20 atoms, 288 k-points, bands at 182 k-points, spin-polarised): 5 s on one H100 GPU.", "Together these used 7.8 vCPU-hours and 19 s of an H100."]}}